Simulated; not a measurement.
{"series": "Ions by the loss of F from ZrF₄₋ₙ(NMe2)ₙ, in the gas", "what_changes": "the number of F ligands that NMe2 replaces, n", "about": "These values are gathered from the members' own records, and the series may have further members that aren't given here. A pair of members is compared in the methods that have both. The methods disagree on it if two put it in opposite orders, each by more than any stated margin, and it's otherwise too close to tell if one is within that margin. Signs are counted likewise. A percentage is null where the mean size is within the margin. Agreement between methods doesn't show that they're right.", "quantities": [{"quantity": "the threshold at 0 K of dissociative attachment, with the electron on what is lost, in eV", "methods_and_checks": ["A threshold is the least energy that an electron has to bring for the parts at rest, with no barrier or resonance calculated, and a negative one means that the step gives out energy. Single points in PySCF, in a triple-zeta basis with diffuse functions (quadruple zeta for CCSD(T)), on ωB97X-D3(BJ) structures, with a shared spin–orbit shift and, unless the value is vertical, zero-point energy. A member may never have been made. Each ion has the lowest form that any start reached. Other isomers weren't searched for, and may lie lower. Thresholds of attachment aren't checked against measurements."], "members": [{"member": "e⁻ + ZrF4 → ZrF3 + F⁻", "ωB97M-V": 3.37, "PBE0-D3(BJ)": 3.35, "r²SCAN-D4": 3.42, "B2GP-PLYP-D3(BJ)": 3.35, "CCSD(T)": 3.41}, {"member": "e⁻ + ZrF3(NMe2) → ZrF2(NMe2) + F⁻", "ωB97M-V": 3.33, "PBE0-D3(BJ)": 3.28, "r²SCAN-D4": 3.32, "B2GP-PLYP-D3(BJ)": 3.29, "CCSD(T)": 3.33}, {"member": "e⁻ + ZrF2(NMe2)2 → ZrF(NMe2)2 + F⁻", "ωB97M-V": 3.4, "PBE0-D3(BJ)": 3.32, "r²SCAN-D4": 3.36, "B2GP-PLYP-D3(BJ)": 3.36}], "agreement": {"margin": 0.05, "all methods": {"on_each_member's_sign": {"agree": 3, "disagree": 0}, "on_each_pair's_order": {"agree": 0, "disagree": 0, "too_close_to_tell": 3}}, "PBE0-D3(BJ) against ωB97M-V": {"on_each_member's_sign": {"agree": 3, "disagree": 0}, "on_each_pair's_order": {"agree": 0, "disagree": 0, "too_close_to_tell": 3}, "mean_difference": -0.05, "mean_absolute_difference_as_percent_of_the_mean_size": 1.5, "mean_absolute_difference_in_changes_between_members_as_percent_of_their_mean_size": null}, "r²SCAN-D4 against ωB97M-V": {"on_each_member's_sign": {"agree": 3, "disagree": 0}, "on_each_pair's_order": {"agree": 0, "disagree": 0, "too_close_to_tell": 3}, "mean_difference": 0.0, "mean_absolute_difference_as_percent_of_the_mean_size": 1.0, "mean_absolute_difference_in_changes_between_members_as_percent_of_their_mean_size": null}, "B2GP-PLYP-D3(BJ) against ωB97M-V": {"on_each_member's_sign": {"agree": 3, "disagree": 0}, "on_each_pair's_order": {"agree": 1, "disagree": 0, "too_close_to_tell": 2}, "mean_difference": -0.0333, "mean_absolute_difference_as_percent_of_the_mean_size": 1.0, "mean_absolute_difference_in_changes_between_members_as_percent_of_their_mean_size": null}, "CCSD(T) against ωB97M-V": {"on_each_member's_sign": {"agree": 2, "disagree": 0}, "on_each_pair's_order": {"agree": 0, "disagree": 0, "too_close_to_tell": 1}, "mean_difference": 0.02, "mean_absolute_difference_as_percent_of_the_mean_size": 0.6, "mean_absolute_difference_in_changes_between_members_as_percent_of_their_mean_size": null}}}, {"quantity": "the threshold at 0 K of dissociative ionisation, in eV", "methods_and_checks": ["A threshold is the least energy that an electron has to bring for the parts at rest, with no barrier or resonance calculated, and a negative one means that the step gives out energy. Single points in PySCF, in a triple-zeta basis with diffuse functions (quadruple zeta for CCSD(T)), on ωB97X-D3(BJ) structures, with a shared spin–orbit shift and, unless the value is vertical, zero-point energy. A member may never have been made. Each ion has the lowest form that any start reached. Other isomers weren't searched for, and may lie lower. The check that follows covers only the members that are marked as within it. On 16 measured thresholds of dissociative ionisation (of halomethanes, three hydrides and three carbonyls), ωB97M-V is off by a mean of 0.25 eV (2.1%), which passes the limit of 3% that was set beforehand, as do its trends."], "members": [{"member": "e⁻ + ZrF4 → ZrF3⁺ + F + 2 e⁻", "ωB97M-V": 14.59, "PBE0-D3(BJ)": 14.49, "r²SCAN-D4": 14.56, "B2GP-PLYP-D3(BJ)": 14.65, "CCSD(T)": 14.69}, {"member": "e⁻ + ZrF3(NMe2) → ZrF2(NMe2)⁺ + F + 2 e⁻", "ωB97M-V": 13.33, "PBE0-D3(BJ)": 13.17, "r²SCAN-D4": 13.27, "B2GP-PLYP-D3(BJ)": 13.3, "CCSD(T)": 13.37}, {"member": "e⁻ + ZrF2(NMe2)2 → ZrF(NMe2)2⁺ + F + 2 e⁻", "ωB97M-V": 12.57, "PBE0-D3(BJ)": 12.37, "r²SCAN-D4": 12.49, "B2GP-PLYP-D3(BJ)": 12.5}], "agreement": {"margin": 0.05, "all methods": {"on_each_member's_sign": {"agree": 3, "disagree": 0}, "on_each_pair's_order": {"agree": 3, "disagree": 0}}, "PBE0-D3(BJ) against ωB97M-V": {"on_each_member's_sign": {"agree": 3, "disagree": 0}, "on_each_pair's_order": {"agree": 3, "disagree": 0}, "mean_difference": -0.153, "mean_absolute_difference_as_percent_of_the_mean_size": 1.1, "mean_absolute_difference_in_changes_between_members_as_percent_of_their_mean_size": 5.0}, "r²SCAN-D4 against ωB97M-V": {"on_each_member's_sign": {"agree": 3, "disagree": 0}, "on_each_pair's_order": {"agree": 3, "disagree": 0}, "mean_difference": -0.0567, "mean_absolute_difference_as_percent_of_the_mean_size": 0.4, "mean_absolute_difference_in_changes_between_members_as_percent_of_their_mean_size": 2.5}, "B2GP-PLYP-D3(BJ) against ωB97M-V": {"on_each_member's_sign": {"agree": 3, "disagree": 0}, "on_each_pair's_order": {"agree": 3, "disagree": 0}, "mean_difference": -0.0133, "mean_absolute_difference_as_percent_of_the_mean_size": 0.4, "mean_absolute_difference_in_changes_between_members_as_percent_of_their_mean_size": 6.4}, "CCSD(T) against ωB97M-V": {"on_each_member's_sign": {"agree": 2, "disagree": 0}, "on_each_pair's_order": {"agree": 1, "disagree": 0}, "mean_difference": 0.07, "mean_absolute_difference_as_percent_of_the_mean_size": 0.5, "mean_absolute_difference_in_changes_between_members_as_percent_of_their_mean_size": 4.8}}}, {"quantity": "the threshold at 0 K of dissociative attachment, with the electron on what remains, in eV", "methods_and_checks": ["A threshold is the least energy that an electron has to bring for the parts at rest, with no barrier or resonance calculated, and a negative one means that the step gives out energy. Single points in PySCF, in a triple-zeta basis with diffuse functions (quadruple zeta for CCSD(T)), on ωB97X-D3(BJ) structures, with a shared spin–orbit shift and, unless the value is vertical, zero-point energy. A member may never have been made. Each ion has the lowest form that any start reached. Other isomers weren't searched for, and may lie lower. Thresholds of attachment aren't checked against measurements."], "members": [{"member": "e⁻ + ZrF4 → ZrF3⁻ + F", "ωB97M-V": 5.7, "PBE0-D3(BJ)": 5.68, "r²SCAN-D4": 5.88, "B2GP-PLYP-D3(BJ)": 5.69, "CCSD(T)": 5.63}, {"member": "e⁻ + ZrF3(NMe2) → ZrF2(NMe2)⁻ + F", "ωB97M-V": 6.09, "PBE0-D3(BJ)": 6.02, "r²SCAN-D4": 6.17, "B2GP-PLYP-D3(BJ)": 6.05, "CCSD(T)": 5.97}, {"member": "e⁻ + ZrF2(NMe2)2 → ZrF(NMe2)2⁻ + F", "ωB97M-V": 6.46, "PBE0-D3(BJ)": 6.32, "r²SCAN-D4": 6.45, "B2GP-PLYP-D3(BJ)": 6.37}], "agreement": {"margin": 0.05, "all methods": {"on_each_member's_sign": {"agree": 3, "disagree": 0}, "on_each_pair's_order": {"agree": 3, "disagree": 0}}, "PBE0-D3(BJ) against ωB97M-V": {"on_each_member's_sign": {"agree": 3, "disagree": 0}, "on_each_pair's_order": {"agree": 3, "disagree": 0}, "mean_difference": -0.0767, "mean_absolute_difference_as_percent_of_the_mean_size": 1.3, "mean_absolute_difference_in_changes_between_members_as_percent_of_their_mean_size": 15.8}, "r²SCAN-D4 against ωB97M-V": {"on_each_member's_sign": {"agree": 3, "disagree": 0}, "on_each_pair's_order": {"agree": 3, "disagree": 0}, "mean_difference": 0.0833, "mean_absolute_difference_as_percent_of_the_mean_size": 1.5, "mean_absolute_difference_in_changes_between_members_as_percent_of_their_mean_size": 25.0}, "B2GP-PLYP-D3(BJ) against ωB97M-V": {"on_each_member's_sign": {"agree": 3, "disagree": 0}, "on_each_pair's_order": {"agree": 3, "disagree": 0}, "mean_difference": -0.0467, "mean_absolute_difference_as_percent_of_the_mean_size": 0.8, "mean_absolute_difference_in_changes_between_members_as_percent_of_their_mean_size": 10.5}, "CCSD(T) against ωB97M-V": {"on_each_member's_sign": {"agree": 2, "disagree": 0}, "on_each_pair's_order": {"agree": 1, "disagree": 0}, "mean_difference": -0.095, "mean_absolute_difference_as_percent_of_the_mean_size": 1.6, "mean_absolute_difference_in_changes_between_members_as_percent_of_their_mean_size": 12.8}}}]}